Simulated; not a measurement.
{"fragment": "Al(dmap)", "formula": "AlC5H12NO", "covered_by": "Al(CH3)*, 3 in the cell, or 3.2 a nm²", "abbreviations": {"dmap": "1-dimethylamino-2-propoxide, C5H12NO"}, "face": "NiAl(110)", "about": "Part of a network of reactions for the thermal atomic layer deposition of NiAl on itself. The slab was cut from the crystal at rev-vdW-DF2's lattice (a = 2.881 Å), and is 6.2 Å thick, with its lowest 50% of atoms held and Al and Ni outermost. In rev-vdW-DF2 it had the lowest surface energy of 8 endings of 5 low-index faces that aren't polar, each in its smallest cell, at chemical potentials midway between those of the film's equilibria with its two neighbouring solids. In rev-vdW-DF2's tests of this slab with Cl, CO and an adatom, a finer k-mesh than the energies' moved an energy of adsorption by up to 0.02 eV (1.2%), a wider cell (where the site was the same) by 0.01 eV (1.1%), and more held layers by 0.04 eV (2.9%), where the percentages are of those energies' mean size.", "method": "Plane-wave PAW DFT in our DFT code. rev-vdW-DF2 made the structures and vibrations, from starts that learned potentials proposed, and r²SCAN+rVV10, optB88-vdW and RPBE are single points on those structures. optB88-vdW is close kin to rev-vdW-DF2, so their agreement shows little. RPBE has no dispersion, so it binds large fragments too weakly, to the slab and to each other. A star marks what is adsorbed. Energies are electronic, with no zero-point energy unless they say so. PET-MAD ran with D3 dispersion. The slab is Al32Ni32, with its lowest 32 atoms held, in a cell of 0.94 nm² by 25 Å, with a dipole correction. Its k-mesh is 2×2 shifted for structures and 3×3 for energies, which are extrapolated from a Gaussian smearing of 0.2 eV. Each energy had a search for lower electronic states. rev-vdW-DF2's also tested for a magnet, and the other methods have spin only where it found one. In a bond or a structure the slab's atoms are marked (s) and the layer's (l), and z is from the slab's highest atom under the layer alone. Atoms count as bonded within 1.22 times the sum of their covalent radii plus 0.1 Å, and hollows of different stacking aren't told apart. Wavenumbers are with the slab held still, so by the reduced mass the stretch of a bond to one of its atoms is too low, by up to about half where that atom is much the lighter. The layer is held still too, so the stretch of a heavy atom's bond to one of its light atoms can be several times too low. The layer's copies are spectators, and whatever the equation names is added to them. Every structure has that same count, which stay whole on the slab but are arranged anew, and its energy is taken against the layer alone, as its own search arranged it, which needn't be the lowest way. What is added can squeeze the spectators into the rest of a small cell, which can cost more than on a wide face at this coverage. Only a metal atom that is added, bare or in a complex, may bond to spectators, and not if one of its ligands is their like. Any other bond to one counts as another species, and so as another step. Whether such a layer would form, or last at a process's temperature, isn't tested here.", "the_layer_alone_in_rev-vdW-DF2": {"copies_by_their_bonds": {"Al to 2 Al and 2 Ni": 3}}, "known_errors": ["Against 9 binding energies of H, O and small molecules on Ru, Rh and Ir, derived from measurements, the mean absolute error was 0.33 eV (29% of the mean size) in rev-vdW-DF2, 0.49 (43%) in r²SCAN+rVV10, 0.33 (29%) in optB88-vdW and 0.29 (25%) in RPBE. In rev-vdW-DF2, all of them were too strong. RPBE's error is mostly that of NH₃ and two alkanes, which it binds too weakly or not at all. In rev-vdW-DF2, 7 differences between them of over 0.2 eV (0.61 on average) were 25% off, and 100% had the right sign. So rev-vdW-DF2 missed our pass mark (0.2 eV and 25%, with differences under 50% off and 85% right in sign). Trends between faces are barely tested. No measured case had a halogen, a precursor or a large ligand, or was on Mo or a compound.", "In all 26 whole reactions that were checked against tabulated enthalpies (of metal halides, carbonyls and RuO₄), all four methods put the way from the gaseous precursor to the film too far uphill, by a mean 1.6 to 1.9 eV a molecule (47% to 57% of the mean size). Their spread doesn't show this error, and how it's shared among the steps is unknown.", "That check is of clean faces. Among spectators only two values were checked, water's binding among O on Ru and CO's barrier to burning among O on Rh (with 0.44 of a layer, against the measured 0.5), and the mean absolute error was 0.18 eV (20% of the mean size) in rev-vdW-DF2, 0.33 (37%) in r²SCAN+rVV10, 0.18 (21%) in optB88-vdW and 0.27 (30%) in RPBE. These are too few for a pass.", "A lower arrangement may exist. A fragment that is no step's reactant has seldom had such a start.", "Of 161 random states and tops on covered faces, a search twice as long from another seed found one lower by over 0.1 eV for 29 (18%), by 1.12 eV at most, and only a higher one for 25. It found one for 1 of the 2 that had none.", "In 14 random cases with no spin in the narrower cells, VASP's r²SCAN+rVV10 gave the saddles' heights over their two ends within 0.008 eV of this program's on average (1.0% of their mean size), and 0.04 eV at worst."], "search": "The learned potential PET-MAD relaxed 72 starts, and then 32 changes to the lowest. Some were set aside, as it bonded to a spectator (24 starts). Another learned potential relaxed the lowest again. DFT relaxed 5 of the proposed structures.", "reaction": "Al(solid) + 5 CH4(g) + H2O(g) + NH3(g) → Al(dmap)* + 6.5 H2(g)", "its_energy_eV": {"covered": {"rev-vdW-DF2": 1.83, "r²SCAN+rVV10": 2.17, "optB88-vdW": 1.52, "RPBE": 4.77, "range": "3.25 eV, 126% of their mean size (0.65 eV without RPBE)", "signs": "agree"}, "clean": {"rev-vdW-DF2": 1.93, "r²SCAN+rVV10": 2.25, "optB88-vdW": 1.7, "RPBE": 4.01}}, "rise_from_the_clean_face_eV": {"rev-vdW-DF2": -0.1, "r²SCAN+rVV10": -0.09, "optB88-vdW": -0.17, "RPBE": 0.76, "range": "0.93 eV, 332% of their mean size (0.08 eV without RPBE)", "signs": "differ, but only by RPBE's"}, "in_rev-vdW-DF2": {"bonded": "Al to 2 Al and 2 Ni; O to 1 Al", "bonded_on_the_clean_face": "Al to 2 Al and 2 Ni", "bonds_to_the_slab_Å": {"Al1–Ni(s)": [2.36, 2.37], "Al1–Al(s)": [2.7, 2.81], "O8–Al(s)": [2.02]}, "own_bonds_Å": {"C2–C6": 1.51, "Al1–O8": 1.86, "C6–O8": 1.44, "C6–C9": 1.52, "Al1–N12": 2.1, "C9–N12": 1.5, "N12–C13": 1.48, "N12–C17": 1.49}, "bader_charge_e": 0.66, "bader_charges_e": {"Al1": 1.66, "C2": 0.01, "C6": 0.47, "O8": -1.41, "C9": 0.28, "N12": -1.13, "C13": 0.29, "C17": 0.27}, "work_function_eV": {"the_layer_alone": 4.27, "with_it": 2.94}, "wavenumbers_cm-1": "68 81 98 127 139 144 154 198 229 243 246 265 295 311 368 406 410 478 490 542 587 813 841 899 916 968 998 1051 1072 1081 1113 1159 1173 1222 1254 1282 1317 1342 1354 1390 1411 1421 1424 1425 1436 1439 1448 1452 2809 2914 2925 2929 2934 2987 2997 3011 3013 3036 3037 3049", "to_the_nearest_spectators_Å": ["H19–Al(l) 2.93", "Al1–Al(l) 3.20", "Al1–Al(l) 4.22"], "structure_Å": "Al1 0.00 0.00 1.70; C2 -3.49 1.37 3.45; H3 -3.09 2.24 3.98; H4 -4.06 1.72 2.57; H5 -4.18 0.82 4.11; C6 -2.38 0.45 2.99; H7 -2.84 -0.43 2.49; O8 -1.47 1.08 2.08; C9 -1.49 -0.02 4.14; H10 -2.05 -0.60 4.89; H11 -1.05 0.87 4.62; N12 -0.37 -0.85 3.59; C13 0.81 -0.80 4.48; H14 1.60 -1.44 4.06; H15 1.18 0.23 4.57; H16 0.55 -1.18 5.49; C17 -0.82 -2.26 3.44; H18 -1.05 -2.68 4.44; H19 -0.01 -2.84 2.98; H20 -1.70 -2.32 2.79; Al(s) -1.65 1.40 0.09; Al(s) 1.82 -1.08 -0.15; Ni(s) -0.70 -1.05 -0.29; Ni(s) 0.99 1.25 -0.05; Al(l) 1.81 -4.76 1.71; Al(l) 1.85 2.61 1.71; Al(l) 3.66 -2.10 1.72"}, "run_times": ["a search for a fragment's layers with the learned potential PET-MAD (119 atoms): 1,716 s on 16 vCPUs (AMD EPYC).", "anneals by molecular dynamics, and relaxations with a learned potential, and not DFT (79 atoms): 144 s on one shared H100.", "relaxations with a learned potential, and not DFT, 2 runs (79 to 99 atoms): 1 to 4 s each on one shared H100.", "rev-vdW-DF2 relaxation of a slab in our DFT code, 10 runs (79 to 99 atoms): 70 to 280 s each on 16 vCPUs (AMD EPYC, Intel Xeon).", "rev-vdW-DF2 single point on a slab in our DFT code, with a search for lower electronic states, 4 runs (79 to 99 atoms): 17 to 562 s each on 16 vCPUs (AMD EPYC, Intel Xeon).", "a search for a fragment's poses with the learned potential PET-MAD (84 atoms): 1,040 s on 16 vCPUs (AMD EPYC).", "a search for a fragment's poses among spectators with the learned potential PET-MAD (99 atoms): 484 s on 16 vCPUs (AMD EPYC).", "r²SCAN+rVV10 single point on a slab in our DFT code, with a search for lower electronic states, 2 runs (79 to 99 atoms): 84 to 116 s each on 16 vCPUs (AMD EPYC).", "optB88-vdW single point on a slab in our DFT code, with a search for lower electronic states, 2 runs (79 to 99 atoms): 45 to 78 s each on 16 vCPUs (AMD EPYC, Intel Xeon).", "RPBE single point on a slab in our DFT code, with a search for lower electronic states, 2 runs (79 to 99 atoms): 20 to 33 s each on 16 vCPUs (AMD EPYC).", "rev-vdW-DF2 force constants of an adsorbate by finite differences in our DFT code, 4 runs (99 atoms): 274 to 633 s each on 16 vCPUs (AMD EPYC, Intel Xeon)."]}